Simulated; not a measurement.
{"series": "Ions by the loss of MeCp from Mo(MeCp)(CO)ₙ, in the gas", "what_changes": "the number of CO ligands, n", "about": "These values are gathered from the members' own records, and the series may have further members that aren't given here. A pair of members is compared in the methods that have both. The methods disagree on it if two put it in opposite orders, each by more than any stated margin, and it's otherwise too close to tell if one is within that margin. Signs are counted likewise. A percentage is null where the mean size is within the margin. Agreement between methods doesn't show that they're right.", "quantities": [{"quantity": "the threshold at 0 K of dissociative attachment, with the electron on what is lost, in eV", "methods_and_checks": ["A threshold is the least energy that an electron has to bring for the parts at rest, with no barrier or resonance calculated, and a negative one means that the step gives out energy. Single points in PySCF, in a triple-zeta basis with diffuse functions (quadruple zeta for CCSD(T)), on ωB97X-D3(BJ) structures, with a shared spin–orbit shift and, unless the value is vertical, zero-point energy. A member may never have been made. Each ion has the lowest form that any start reached. Other isomers weren't searched for, and may lie lower. Thresholds of attachment aren't checked against measurements."], "members": [{"member": "e⁻ + Mo(MeCp) → Mo + MeCp⁻", "ωB97M-V": 0.63, "PBE0-D3(BJ)": 0.53, "r²SCAN-D4": 0.47, "B2GP-PLYP-D3(BJ)": 0.72, "CCSD(T)": 0.62}, {"member": "e⁻ + Mo(MeCp)(CO) → Mo(CO) + MeCp⁻", "note": "The sextet of Mo(MeCp)(CO) lies too close to its doublet to be sure of its spin. In the reference determinant of B2GP-PLYP-D3(BJ), Mo(MeCp)(CO) is a mixture of spins (⟨S²⟩ is 0.92, against 0.75 for a pure doublet), which makes B2GP-PLYP-D3(BJ) less sure.", "ωB97M-V": 2.49, "PBE0-D3(BJ)": 2.39, "r²SCAN-D4": 2.28, "B2GP-PLYP-D3(BJ)": 2.9, "CCSD(T)": 2.67}, {"member": "e⁻ + Mo(MeCp)(CO)2 → Mo(CO)2 + MeCp⁻", "note": "The singlet of Mo(CO)2 lies too close to its triplet to be sure of its spin.", "ωB97M-V": 2.85, "PBE0-D3(BJ)": 2.73, "r²SCAN-D4": 2.66, "B2GP-PLYP-D3(BJ)": 2.96}], "agreement": {"margin": 0.05, "all methods": {"on_each_member's_sign": {"agree": 3, "disagree": 0}, "on_each_pair's_order": {"agree": 3, "disagree": 0}}, "PBE0-D3(BJ) against ωB97M-V": {"on_each_member's_sign": {"agree": 3, "disagree": 0}, "on_each_pair's_order": {"agree": 3, "disagree": 0}, "mean_difference": -0.107, "mean_absolute_difference_as_percent_of_the_mean_size": 5.4, "mean_absolute_difference_in_changes_between_members_as_percent_of_their_mean_size": 0.9}, "r²SCAN-D4 against ωB97M-V": {"on_each_member's_sign": {"agree": 3, "disagree": 0}, "on_each_pair's_order": {"agree": 3, "disagree": 0}, "mean_difference": -0.187, "mean_absolute_difference_as_percent_of_the_mean_size": 9.4, "mean_absolute_difference_in_changes_between_members_as_percent_of_their_mean_size": 2.3}, "B2GP-PLYP-D3(BJ) against ωB97M-V": {"on_each_member's_sign": {"agree": 3, "disagree": 0}, "on_each_pair's_order": {"agree": 3, "disagree": 0}, "mean_difference": 0.203, "mean_absolute_difference_as_percent_of_the_mean_size": 10.2, "mean_absolute_difference_in_changes_between_members_as_percent_of_their_mean_size": 14.4}, "CCSD(T) against ωB97M-V": {"on_each_member's_sign": {"agree": 2, "disagree": 0}, "on_each_pair's_order": {"agree": 1, "disagree": 0}, "mean_difference": 0.085, "mean_absolute_difference_as_percent_of_the_mean_size": 6.1, "mean_absolute_difference_in_changes_between_members_as_percent_of_their_mean_size": 10.2}}}, {"quantity": "the threshold at 0 K of dissociative ionisation, in eV", "methods_and_checks": ["A threshold is the least energy that an electron has to bring for the parts at rest, with no barrier or resonance calculated, and a negative one means that the step gives out energy. Single points in PySCF, in a triple-zeta basis with diffuse functions (quadruple zeta for CCSD(T)), on ωB97X-D3(BJ) structures, with a shared spin–orbit shift and, unless the value is vertical, zero-point energy. A member may never have been made. Each ion has the lowest form that any start reached. Other isomers weren't searched for, and may lie lower. The check that follows covers only the members that are marked as within it. On 16 measured thresholds of dissociative ionisation (of halomethanes, three hydrides and three carbonyls), ωB97M-V is off by a mean of 0.25 eV (2.1%), which passes the limit of 3% that was set beforehand, as do its trends."], "members": [{"member": "e⁻ + Mo(MeCp) → Mo⁺ + MeCp + 2 e⁻", "ωB97M-V": 9.15, "PBE0-D3(BJ)": 9.27, "r²SCAN-D4": 9.45, "B2GP-PLYP-D3(BJ)": 9.34, "CCSD(T)": 9.36}, {"member": "e⁻ + Mo(MeCp)(CO) → Mo(CO)⁺ + MeCp + 2 e⁻", "note": "ωB97M-V is 0.39 eV from CCSD(T) for this value, so the main value is unsure. CCSD(T) is unsure, since its triples move it by 0.98 eV for this value. Its own record has more doubts.", "ωB97M-V": 10.22, "PBE0-D3(BJ)": 10.4, "r²SCAN-D4": 10.42, "B2GP-PLYP-D3(BJ)": 10.77, "CCSD(T)": 10.61}, {"member": "e⁻ + Mo(MeCp)(CO)2 → Mo(CO)2⁺ + MeCp + 2 e⁻", "ωB97M-V": 11.07, "PBE0-D3(BJ)": 11.35, "r²SCAN-D4": 11.48, "B2GP-PLYP-D3(BJ)": 11.74}], "agreement": {"margin": 0.05, "all methods": {"on_each_member's_sign": {"agree": 3, "disagree": 0}, "on_each_pair's_order": {"agree": 3, "disagree": 0}}, "PBE0-D3(BJ) against ωB97M-V": {"on_each_member's_sign": {"agree": 3, "disagree": 0}, "on_each_pair's_order": {"agree": 3, "disagree": 0}, "mean_difference": 0.193, "mean_absolute_difference_as_percent_of_the_mean_size": 1.9, "mean_absolute_difference_in_changes_between_members_as_percent_of_their_mean_size": 8.3}, "r²SCAN-D4 against ωB97M-V": {"on_each_member's_sign": {"agree": 3, "disagree": 0}, "on_each_pair's_order": {"agree": 3, "disagree": 0}, "mean_difference": 0.303, "mean_absolute_difference_as_percent_of_the_mean_size": 3.0, "mean_absolute_difference_in_changes_between_members_as_percent_of_their_mean_size": 10.9}, "B2GP-PLYP-D3(BJ) against ωB97M-V": {"on_each_member's_sign": {"agree": 3, "disagree": 0}, "on_each_pair's_order": {"agree": 3, "disagree": 0}, "mean_difference": 0.47, "mean_absolute_difference_as_percent_of_the_mean_size": 4.6, "mean_absolute_difference_in_changes_between_members_as_percent_of_their_mean_size": 25.0}, "CCSD(T) against ωB97M-V": {"on_each_member's_sign": {"agree": 2, "disagree": 0}, "on_each_pair's_order": {"agree": 1, "disagree": 0}, "mean_difference": 0.3, "mean_absolute_difference_as_percent_of_the_mean_size": 3.1, "mean_absolute_difference_in_changes_between_members_as_percent_of_their_mean_size": 16.8}}}, {"quantity": "the threshold at 0 K of dissociative attachment, with the electron on what remains, in eV", "methods_and_checks": ["A threshold is the least energy that an electron has to bring for the parts at rest, with no barrier or resonance calculated, and a negative one means that the step gives out energy. Single points in PySCF, in a triple-zeta basis with diffuse functions (quadruple zeta for CCSD(T)), on ωB97X-D3(BJ) structures, with a shared spin–orbit shift and, unless the value is vertical, zero-point energy. A member may never have been made. Each ion has the lowest form that any start reached. Other isomers weren't searched for, and may lie lower. Thresholds of attachment aren't checked against measurements."], "members": [{"member": "e⁻ + Mo(MeCp) → Mo⁻ + MeCp", "ωB97M-V": 1.62, "PBE0-D3(BJ)": 1.73, "r²SCAN-D4": 1.65, "B2GP-PLYP-D3(BJ)": 1.81, "CCSD(T)": 1.57}, {"member": "e⁻ + Mo(MeCp)(CO) → Mo(CO)⁻ + MeCp", "note": "The methods disagree on the spin of Mo(CO)⁻: the doublet is lower in B2GP-PLYP-D3(BJ), by up to 0.11 eV. The relaxed Mo(CO)⁻ is taken as the quartet in every method. The sextet of Mo(MeCp)(CO) lies too close to its doublet to be sure of its spin. Its own record has more doubts.", "ωB97M-V": 3.22, "PBE0-D3(BJ)": 3.19, "r²SCAN-D4": 3.03, "B2GP-PLYP-D3(BJ)": 3.78, "CCSD(T)": 3.3}, {"member": "e⁻ + Mo(MeCp)(CO)2 → Mo(CO)2⁻ + MeCp", "ωB97M-V": 3.36, "PBE0-D3(BJ)": 3.0, "r²SCAN-D4": 2.77, "B2GP-PLYP-D3(BJ)": 3.26}], "agreement": {"margin": 0.05, "all methods": {"on_each_member's_sign": {"agree": 3, "disagree": 0}, "on_each_pair's_order": {"agree": 2, "disagree": 1}}, "PBE0-D3(BJ) against ωB97M-V": {"on_each_member's_sign": {"agree": 3, "disagree": 0}, "on_each_pair's_order": {"agree": 2, "disagree": 1}, "mean_difference": -0.0933, "mean_absolute_difference_as_percent_of_the_mean_size": 6.1, "mean_absolute_difference_in_changes_between_members_as_percent_of_their_mean_size": 27.0}, "r²SCAN-D4 against ωB97M-V": {"on_each_member's_sign": {"agree": 3, "disagree": 0}, "on_each_pair's_order": {"agree": 2, "disagree": 1}, "mean_difference": -0.25, "mean_absolute_difference_as_percent_of_the_mean_size": 9.9, "mean_absolute_difference_in_changes_between_members_as_percent_of_their_mean_size": 35.6}, "B2GP-PLYP-D3(BJ) against ωB97M-V": {"on_each_member's_sign": {"agree": 3, "disagree": 0}, "on_each_pair's_order": {"agree": 2, "disagree": 1}, "mean_difference": 0.217, "mean_absolute_difference_as_percent_of_the_mean_size": 10.4, "mean_absolute_difference_in_changes_between_members_as_percent_of_their_mean_size": 37.9}, "CCSD(T) against ωB97M-V": {"on_each_member's_sign": {"agree": 2, "disagree": 0}, "on_each_pair's_order": {"agree": 1, "disagree": 0}, "mean_difference": 0.015, "mean_absolute_difference_as_percent_of_the_mean_size": 2.7, "mean_absolute_difference_in_changes_between_members_as_percent_of_their_mean_size": 8.1}}}]}